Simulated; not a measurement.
{"series": "A molecule breaks one of a surface atom's bonds (the proton's relay: none; the surface: amorphous Si₃N₄ with 4.3 NH₂ and 4.3 NH per nm²; the site: 3; the bond: to *N (a back bond); the atom's end groups: F; the atom's bonds to the solid: 3)", "what_changes": "the etchant", "about": "These values are gathered from the members' own records, and the series may have further members that aren't given here. A pair of members is compared in the methods that have both. The methods disagree on it if two put it in opposite orders, each by more than any stated margin, and it's otherwise too close to tell if one is within that margin. Signs are counted likewise. A percentage is null where the mean size is within the margin. Agreement between methods doesn't show that they're right.", "quantities": [{"quantity": "the barrier from the lowest earlier minimum on the surface to the saddle, in eV"}, {"quantity": "the largest rise on the whole way from the reactants to the products, any desorption included, in eV"}, {"quantity": "the saddle's energy from the gas, in eV"}, {"quantity": "the adsorption energy, in eV", "methods_and_checks": [{"for": ["HCl", "H₂O"], "about": "Plane-wave PAW DFT on slabs in VASP 6.6.1, with no zero-point terms. A learned potential proposed the structures, r²SCAN+rVV10 converged them, and any other method is a single point on those. Where 17 saddles from the same search were set against experiments, mostly for small molecules on silicon and metals, r²SCAN+rVV10's energy from the gas was off by 0.38 eV on average (70% of their mean size), and too low in 16. Against seven measured activation energies of eliminations from silanes, halodisilanes and germanes in the gas, r²SCAN+rVV10 with zero-point terms was off by 0.18 eV on average (8%), and missed our mark on the changes between like reactions (0.28 eV off, or about 100% of their mean size). On those molecules ωB97M-V (7%) and CCSD(T) (5%) met our marks. The highest step of one atom's removal didn't predict the measured activation energies of eight whole etches of Si and SiO₂, and missed our mark. Three of those, all by halogens or their atoms, had a stage for which no path to a stable product was found, and the other five were off by 0.8 eV on average (about 80%). These checks, and any counts of repeated searches, are from calculations in our DFT code, another code. The quickest 26 of 28 steps that were searched afresh in both codes had the same sort of outcome, though in one a search found only a part of the path. Their r²SCAN+rVV10 barriers and other energies differed by a mean 0.018 eV (under 2%), and by at most 0.05 eV but for two reaction energies (0.13 and 0.28 eV), whose searches probably found different products. The other 2 weren't compared. RPBE has no dispersion term, so can put a state that dispersion binds, as it does a large adsorbed molecule, far too high. The methods' agreement is therefore also counted without it. A value “on a cluster” is a hybrid's on the slab, corrected to the named method on a cluster that is cut from it, and so isn't independent of that hybrid's."}, {"for": ["HF"], "about": "Plane-wave PAW DFT on slabs in VASP 6.6.1, with no zero-point terms. A learned potential proposed the structures, r²SCAN+rVV10 converged them, and any other method is a single point on those. Where 17 saddles from the same search were set against experiments, mostly for small molecules on silicon and metals, r²SCAN+rVV10's energy from the gas was off by 0.38 eV on average (70% of their mean size), and too low in 16. Against seven measured activation energies of eliminations from silanes, halodisilanes and germanes in the gas, r²SCAN+rVV10 with zero-point terms was off by 0.18 eV on average (8%), and missed our mark on the changes between like reactions (0.28 eV off, or about 100% of their mean size). On those molecules ωB97M-V (7%) and CCSD(T) (5%) met our marks. The highest step of one atom's removal didn't predict the measured activation energies of eight whole etches of Si and SiO₂, and missed our mark. Three of those, all by halogens or their atoms, had a stage for which no path to a stable product was found, and the other five were off by 0.8 eV on average (about 80%). These checks, and any counts of repeated searches, are from calculations in our DFT code, another code. The quickest 26 of 28 steps that were searched afresh in both codes had the same sort of outcome, though in one a search found only a part of the path. Their r²SCAN+rVV10 barriers and other energies differed by a mean 0.018 eV (under 2%), and by at most 0.05 eV but for two reaction energies (0.13 and 0.28 eV), whose searches probably found different products. The other 2 weren't compared. RPBE has no dispersion term, so can put a state that dispersion binds, as it does a large adsorbed molecule, far too high. The methods' agreement is therefore also counted without it."}], "members": [{"member": "HCl", "note": "Its own record lists a doubt. Its path starts with one bond already parted, for which no saddle was located. In its adsorbed complex a proton is shared or has passed to a base.", "r²SCAN+rVV10": -1.08, "CCSD(T) on a cluster": -0.92, "HSE06-D3(BJ)": -1.12, "rev-vdW-DF2": -1.01, "RPBE": -0.57, "ωB97M-V on a cluster": -0.99}, {"member": "HF", "note": "Its own record lists a doubt. In its adsorbed complex a proton is shared or has passed to a base.", "r²SCAN+rVV10": -0.89, "HSE06-D3(BJ)": -0.8, "rev-vdW-DF2": -0.86, "RPBE": -0.48}, {"member": "H₂O", "note": "Its own record lists a doubt.", "r²SCAN+rVV10": -0.72, "CCSD(T) on a cluster": -0.67, "HSE06-D3(BJ)": -0.68, "rev-vdW-DF2": -0.66, "RPBE": -0.22, "ωB97M-V on a cluster": -0.67}], "agreement": {"margin": 0.03, "all methods but CCSD(T) on a cluster and RPBE and ωB97M-V on a cluster": {"on_each_member's_sign": {"agree": 3, "disagree": 0}, "on_each_pair's_order": {"agree": 3, "disagree": 0}}, "all methods": {"on_each_member's_sign": {"agree": 3, "disagree": 0}, "on_each_pair's_order": {"agree": 3, "disagree": 0}}, "HSE06-D3(BJ) against r²SCAN+rVV10": {"on_each_member's_sign": {"agree": 3, "disagree": 0}, "on_each_pair's_order": {"agree": 3, "disagree": 0}, "mean_difference": 0.03, "mean_absolute_difference_as_percent_of_the_mean_size": 6.3, "mean_absolute_difference_in_changes_between_members_as_percent_of_their_mean_size": 36.1}, "rev-vdW-DF2 against r²SCAN+rVV10": {"on_each_member's_sign": {"agree": 3, "disagree": 0}, "on_each_pair's_order": {"agree": 3, "disagree": 0}, "mean_difference": 0.0533, "mean_absolute_difference_as_percent_of_the_mean_size": 5.9, "mean_absolute_difference_in_changes_between_members_as_percent_of_their_mean_size": 11.1}, "RPBE against r²SCAN+rVV10": {"on_each_member's_sign": {"agree": 3, "disagree": 0}, "on_each_pair's_order": {"agree": 3, "disagree": 0}, "mean_difference": 0.473, "mean_absolute_difference_as_percent_of_the_mean_size": 52.8, "mean_absolute_difference_in_changes_between_members_as_percent_of_their_mean_size": 27.8}, "CCSD(T) on a cluster against r²SCAN+rVV10": {"on_each_member's_sign": {"agree": 2, "disagree": 0}, "on_each_pair's_order": {"agree": 1, "disagree": 0}, "mean_difference": 0.105, "mean_absolute_difference_as_percent_of_the_mean_size": 11.7, "mean_absolute_difference_in_changes_between_members_as_percent_of_their_mean_size": 30.6}, "ωB97M-V on a cluster against r²SCAN+rVV10": {"on_each_member's_sign": {"agree": 2, "disagree": 0}, "on_each_pair's_order": {"agree": 1, "disagree": 0}, "mean_difference": 0.07, "mean_absolute_difference_as_percent_of_the_mean_size": 7.8, "mean_absolute_difference_in_changes_between_members_as_percent_of_their_mean_size": 11.1}}}, {"quantity": "the reaction energy, in eV", "methods_and_checks": [{"for": ["HCl", "H₂O"], "about": "Plane-wave PAW DFT on slabs in VASP 6.6.1, with no zero-point terms. A learned potential proposed the structures, r²SCAN+rVV10 converged them, and any other method is a single point on those. Where 17 saddles from the same search were set against experiments, mostly for small molecules on silicon and metals, r²SCAN+rVV10's energy from the gas was off by 0.38 eV on average (70% of their mean size), and too low in 16. Against seven measured activation energies of eliminations from silanes, halodisilanes and germanes in the gas, r²SCAN+rVV10 with zero-point terms was off by 0.18 eV on average (8%), and missed our mark on the changes between like reactions (0.28 eV off, or about 100% of their mean size). On those molecules ωB97M-V (7%) and CCSD(T) (5%) met our marks. The highest step of one atom's removal didn't predict the measured activation energies of eight whole etches of Si and SiO₂, and missed our mark. Three of those, all by halogens or their atoms, had a stage for which no path to a stable product was found, and the other five were off by 0.8 eV on average (about 80%). These checks, and any counts of repeated searches, are from calculations in our DFT code, another code. The quickest 26 of 28 steps that were searched afresh in both codes had the same sort of outcome, though in one a search found only a part of the path. Their r²SCAN+rVV10 barriers and other energies differed by a mean 0.018 eV (under 2%), and by at most 0.05 eV but for two reaction energies (0.13 and 0.28 eV), whose searches probably found different products. The other 2 weren't compared. RPBE has no dispersion term, so can put a state that dispersion binds, as it does a large adsorbed molecule, far too high. The methods' agreement is therefore also counted without it. A value “on a cluster” is a hybrid's on the slab, corrected to the named method on a cluster that is cut from it, and so isn't independent of that hybrid's."}, {"for": ["HF"], "about": "Plane-wave PAW DFT on slabs in VASP 6.6.1, with no zero-point terms. A learned potential proposed the structures, r²SCAN+rVV10 converged them, and any other method is a single point on those. Where 17 saddles from the same search were set against experiments, mostly for small molecules on silicon and metals, r²SCAN+rVV10's energy from the gas was off by 0.38 eV on average (70% of their mean size), and too low in 16. Against seven measured activation energies of eliminations from silanes, halodisilanes and germanes in the gas, r²SCAN+rVV10 with zero-point terms was off by 0.18 eV on average (8%), and missed our mark on the changes between like reactions (0.28 eV off, or about 100% of their mean size). On those molecules ωB97M-V (7%) and CCSD(T) (5%) met our marks. The highest step of one atom's removal didn't predict the measured activation energies of eight whole etches of Si and SiO₂, and missed our mark. Three of those, all by halogens or their atoms, had a stage for which no path to a stable product was found, and the other five were off by 0.8 eV on average (about 80%). These checks, and any counts of repeated searches, are from calculations in our DFT code, another code. The quickest 26 of 28 steps that were searched afresh in both codes had the same sort of outcome, though in one a search found only a part of the path. Their r²SCAN+rVV10 barriers and other energies differed by a mean 0.018 eV (under 2%), and by at most 0.05 eV but for two reaction energies (0.13 and 0.28 eV), whose searches probably found different products. The other 2 weren't compared. RPBE has no dispersion term, so can put a state that dispersion binds, as it does a large adsorbed molecule, far too high. The methods' agreement is therefore also counted without it."}], "members": [{"member": "HCl", "note": "Its own record lists a doubt. In its adsorbed complex a proton is shared or has passed to a base. It's to the lowest product found. The path's own is -0.51 eV in r²SCAN+rVV10. ", "r²SCAN+rVV10": -0.69, "HSE06-D3(BJ)": -0.67, "rev-vdW-DF2": -0.59, "RPBE": 0.05}, {"member": "HF", "note": "Its own record lists a doubt. In its adsorbed complex a proton is shared or has passed to a base. It's to the lowest product found, which is at another bond or site than the path. The path's own is +0.38 eV in r²SCAN+rVV10.", "r²SCAN+rVV10": -1.25, "HSE06-D3(BJ)": -1.06, "rev-vdW-DF2": -1.03, "RPBE": -0.58}, {"member": "H₂O", "note": "Its own record lists a doubt.", "r²SCAN+rVV10": -0.78, "CCSD(T) on a cluster": -0.64, "HSE06-D3(BJ)": -0.64, "rev-vdW-DF2": -0.63, "RPBE": -0.05, "ωB97M-V on a cluster": -0.69}], "agreement": {"margin": 0.03, "all methods but RPBE and CCSD(T) on a cluster and ωB97M-V on a cluster": {"on_each_member's_sign": {"agree": 3, "disagree": 0}, "on_each_pair's_order": {"agree": 2, "disagree": 0, "too_close_to_tell": 1}}, "all methods": {"on_each_member's_sign": {"agree": 2, "disagree": 1}, "on_each_pair's_order": {"agree": 2, "disagree": 0, "too_close_to_tell": 1}}, "HSE06-D3(BJ) against r²SCAN+rVV10": {"on_each_member's_sign": {"agree": 3, "disagree": 0}, "on_each_pair's_order": {"agree": 2, "disagree": 0, "too_close_to_tell": 1}, "mean_difference": 0.117, "mean_absolute_difference_as_percent_of_the_mean_size": 12.9, "mean_absolute_difference_in_changes_between_members_as_percent_of_their_mean_size": 30.4}, "rev-vdW-DF2 against r²SCAN+rVV10": {"on_each_member's_sign": {"agree": 3, "disagree": 0}, "on_each_pair's_order": {"agree": 3, "disagree": 0}, "mean_difference": 0.157, "mean_absolute_difference_as_percent_of_the_mean_size": 17.3, "mean_absolute_difference_in_changes_between_members_as_percent_of_their_mean_size": 21.4}, "RPBE against r²SCAN+rVV10": {"on_each_member's_sign": {"agree": 2, "disagree": 1}, "on_each_pair's_order": {"agree": 3, "disagree": 0}, "mean_difference": 0.713, "mean_absolute_difference_as_percent_of_the_mean_size": 78.7, "mean_absolute_difference_in_changes_between_members_as_percent_of_their_mean_size": 12.5}}}]}